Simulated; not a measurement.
{"material": "amorphous C₆₅B₂₆N₉ at 2.812 g/cm³", "nominal_atomic_percent": {"B": 26.0, "C": 65.0, "N": 9.0}, "how_its_cells_were_made": "Learned potentials (NEPs) cooled 6 melts of about 101 atoms (starting temperature 4500 to 4600 K) at 9.9 to 10 K/ps, at the stated density. Of several coolings of each, the amorphous one of lowest energy was annealed by the learned potential PET-MAD. The amorphous ones were 3 from NEP89. VASP, in r²SCAN+rVV10 without spin, then relaxed each glass's atoms at 0 K. Springs hindered gas molecules from forming while it was hot. The density is an input. So fast a quench leaves far more dangling bonds than a real film has, and the composition may really crystallise or unmix.", "cell": "Number 2 of 3. One cell's values scatter about the glass's.", "atoms_in_the_cell": {"B": 27, "C": 67, "N": 9}, "structure": {"method": "A learned potential's quench, last relaxed in r²SCAN+rVV10 by our DFT code.", "cubic_cell_side_angstrom": 8.971, "positions_angstrom": {"B": [[4.29, 6.44, 1.13], [3.62, 1.41, 0.56], [6.93, 7.91, 4.26], [1.42, 5.65, 4.44], [5.72, 8.11, 7.43], [1.48, 5.25, 0.8], [7.32, 0.15, 8.55], [7.67, 8.05, 1.96], [4.57, 4.32, 5.88], [6.5, 2.71, 0.26], [0.45, 1.95, 4.25], [2.14, 2.93, 1.0], [0.13, 4.74, 6.13], [1.36, 0.33, 6.48], [1.29, 3.75, 2.72], [7.93, 5.88, 3.34], [6.82, 6.56, 0.49], [5.55, 1.84, 7.12], [8.43, 2.22, 6.69], [2.64, 1.6, 3.19], [2.19, 3.45, 4.97], [4.37, 2.58, 3.97], [7.58, 7.99, 5.81], [2.3, 5.38, 8.0], [3.57, 4.17, 7.62], [0.94, 8.88, 8.74], [1.1, 6.87, 2.51]], "C": [[8.59, 1.28, 1.38], [8.92, 7.36, 6.0], [4.9, 6.09, 5.41], [6.02, 0.16, 4.13], [2.16, 0.3, 7.89], [7.4, 3.69, 4.83], [6.33, 4.45, 2.15], [4.0, 6.34, 4.19], [8.61, 3.62, 2.54], [6.25, 5.66, 5.47], [2.45, 7.23, 5.72], [4.3, 5.02, 3.44], [2.32, 4.39, 1.74], [3.46, 7.46, 6.64], [4.83, 4.13, 1.21], [6.75, 2.44, 4.09], [8.75, 0.9, 8.92], [6.6, 1.28, 4.93], [7.96, 3.7, 6.3], [7.0, 1.22, 6.29], [3.14, 8.08, 7.92], [0.5, 6.46, 1.06], [3.39, 1.36, 5.84], [4.44, 7.7, 1.93], [4.63, 6.79, 6.58], [6.9, 5.83, 6.8], [8.36, 4.57, 8.65], [5.74, 6.6, 7.58], [5.75, 3.09, 1.68], [1.23, 7.88, 5.93], [5.57, 2.26, 2.97], [5.79, 4.89, 3.32], [5.01, 4.59, 8.81], [5.13, 8.88, 1.62], [8.52, 0.28, 2.34], [3.79, 4.93, 1.97], [5.34, 6.06, 8.96], [0.96, 4.53, 8.4], [4.16, 1.06, 7.12], [2.37, 6.9, 8.59], [4.53, 0.08, 3.92], [8.53, 2.69, 1.45], [4.96, 0.6, 0.34], [8.93, 2.24, 8.23], [3.1, 1.55, 8.08], [8.46, 6.15, 6.43], [2.33, 7.9, 2.96], [6.05, 3.86, 8.05], [1.36, 3.05, 8.48], [5.25, 3.39, 6.87], [4.5, 8.79, 8.06], [3.78, 1.22, 4.48], [0.77, 1.61, 5.84], [8.1, 5.63, 0.82], [7.27, 4.49, 7.47], [3.89, 7.73, 3.3], [2.31, 2.38, 6.12], [0.49, 0.64, 3.32], [8.21, 2.95, 3.86], [2.53, 2.8, 7.58], [5.45, 0.72, 2.82], [6.84, 5.05, 4.35], [6.97, 8.82, 6.95], [7.78, 4.86, 2.11], [8.16, 3.14, 0.17], [1.84, 0.19, 3.21], [1.14, 7.38, 0.11]], "N": [[0.46, 6.15, 3.57], [6.12, 1.35, 8.71], [3.88, 3.89, 4.5], [7.27, 7.2, 3.09], [1.72, 2.72, 3.7], [1.27, 4.55, 5.32], [7.12, 7.97, 0.62], [2.67, 6.36, 4.72], [2.88, 1.86, 1.66]]}}, "density": {"method": "It's an input.", "g_per_cm3": 2.81}, "pressure": {"method": "The static pressure at that density, in r²SCAN+rVV10 by our DFT code.", "known_error": "It was within 1.5 GPa of VASP's in 19 films. It depends on the quench, and isn't a prediction of a deposited film's stress.", "gpa": 5.0}, "thermal_conductivity": {"method": "Calculated by the harmonic theory of Allen and Feldman, in r²SCAN+rVV10 without spin, by our plane-wave PAW DFT code. That relaxed the cell's atoms again at its volume, to 0.003 eV/Å, and found its force constants by perturbation theory, at 500 eV and the k-point (¼, ¼, ¼). They were interpolated to 4×4×4 wavevectors, with the long-ranged forces of the Born charges. A mode's diffusivity sums its couplings to the others by the heat flux, and we gave that sum's delta function a Gaussian's standard deviation of 2.5 meV, which is four spacings of the lower half of the modes. The modes have Bose–Einstein statistics, and the structure is frozen at every temperature. Anharmonicity, the long free paths of sound waves, any electrons' heat and a film's interfaces are left out.", "known_error": "It failed its check, and can read far too low. For 17 films of silicon nitride, silicon and carbon at room temperature, it gave a median 0.7 of the measured value, and 0.4 to 1.0 for eight in ten. It told them apart no better than one constant does. Hydrogenated silicon came out at a third of the measured value, and a bulk diamond-like carbon at under a tenth. Three carbon films read 0.8 to 1.5 at room temperature, and 0.4 to 0.9 at 100 K.", "cautions": ["Some of these results are doubtful; see the notes after them."], "at_300_k_w_per_m_k": 1.9, "along_x_y_and_z_at_300_k_w_per_m_k": [1.74, 2.06, 1.92], "by_temperature_w_per_m_k": {"100 K": 0.447, "150 K": 0.847, "200 K": 1.25, "250 K": 1.61, "300 K": 1.9, "400 K": 2.34, "500 K": 2.62, "600 K": 2.81}, "notes_on_the_results": {"cautions": ["In this cell, halving or doubling the Gaussian changes the value at 100 K by 32%."]}}, "dielectric_response": {"method": "Perturbation theory in r²SCAN+rVV10 by our DFT code, on a shifted 2×2×2 mesh, with the ions' part from the harmonic modes at Γ. One soft mode can dominate that part in a cell.", "known_error": "These weren't checked against measurements, and defect levels in a quenched cell's gap can inflate them. In 16 cells the electronic constant was a median 7% above that of a method in VASP, and the static one 11%. In this cell, the program warned that the k-points may be too few for this response.", "electronic_dielectric_constant": 14.3, "static_dielectric_constant": 18.9, "mean_born_charges_e": {"B": 1.49, "C": -0.3, "N": -2.21}}, "notes_on_the_results": {"remarks": ["3 of the 6 melts ended with crystallites or stacked layers, and are left out."]}, "run_times": ["r²SCAN+rVV10 relaxation, perturbation theory with a field and Allen–Feldman sums in our DFT code (103 atoms): 359 s on 16 vCPUs (AMD EPYC)."]}